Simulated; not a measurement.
{"formula": "Ge3N4", "space_group": "I-43d", "property": "Raman spectrum", "method": {"name": "harmonic modes at Γ, from force constants, Born charges and Raman tensors by perturbation theory in r²SCAN, with Placzek's formula for a powder's areas at 532 nm and 300 K, off resonance", "program": "The DFT code, with our own scripts for the modes, their symmetries and their areas", "known_error": "In our tests on 40 insulators, half of 110 measured Raman lines were met within 1.4%, and nine in ten within 7%; the line of largest area was the one that is measured strongest in 8 of 10 crystals (whose spectra we took from memory), and no efficiency was set against a measured one."}, "notes": ["Strongest means of largest area. Widths aren't calculated, and a narrow line may stand taller.", "Only a few kinds of bond are examined in naming a mode's motion, so it may also stretch others.", "Stability away from Γ wasn't calculated.", "The remaining notes are on the crystal's structure and ground state.", "A real form can lie above another if it is made at high pressure or temperature. DFT can also misrank two forms, as r²SCAN puts rutile above anatase, and hcp Co above bcc.", "The gap in r²SCAN is typically 20 to 30% too narrow, by our tests."], "caution": "Some of these results are doubtful; see the notes after them.", "structure": {"cell": {"a": 6.806}, "sites": [["Ge", "12a", 0.375, 0, 0.25], ["N", "16c", 0.2227, 0.2227, 0.2227]], "relaxed_in": "r²SCAN", "starting_structure": "a calculated one from the Alexandria database"}, "values": {"lines_allowed_by_symmetry": 9, "strongest_line_cm-1": 234, "strongest_line_percent_of_area": 72, "strongest_line_efficiency_1e-9_per_cm_per_sr": 150, "total_efficiency_1e-9_per_cm_per_sr": 200, "lines": [{"frequency_cm-1": 153, "symmetry": "T2", "area_percent_of_strongest": 5, "kinetic_energy_and_motion": "Ge 90%"}, {"frequency_cm-1": 197, "symmetry": "E", "area_percent_of_strongest": 2, "kinetic_energy_and_motion": "Ge 91%"}, {"frequency_cm-1": 234, "symmetry": "A1", "area_percent_of_strongest": 100, "kinetic_energy_and_motion": "N 100%"}, {"frequency_cm-1": 249, "symmetry": "T2", "area_percent_of_strongest": 1, "kinetic_energy_and_motion": "N 90%"}, {"frequency_cm-1": 400, "symmetry": "T2", "area_percent_of_strongest": 6, "kinetic_energy_and_motion": "Ge 95%"}, {"frequency_cm-1": 710, "symmetry": "T2", "area_percent_of_strongest": 3, "kinetic_energy_and_motion": "N 86%; stretches Ge–N"}, {"frequency_cm-1": 732, "symmetry": "E", "area_percent_of_strongest": 11, "kinetic_energy_and_motion": "N 91%; stretches Ge–N"}, {"frequency_cm-1": 771, "symmetry": "T2", "area_percent_of_strongest": 5, "kinetic_energy_and_motion": "N 89%; stretches Ge–N"}, {"frequency_cm-1": 857, "symmetry": "E", "area_percent_of_strongest": 6, "kinetic_energy_and_motion": "N 100%; stretches Ge–N"}], "optical_modes_by_where_symmetry_allows_them": {"Raman": "A1 + 3E", "Raman and infrared": "5T2", "neither Raman nor infrared": "2A2 + 5T1"}, "mean_electronic_permittivity": 5.31}, "ground_state": {"method": "r²SCAN", "program": "dft", "energy_above_hull_meV_per_atom": 58, "magnetic_order": "none"}, "notes_on_the_results": {"notes": ["With a least direct gap of only 2.44 eV in r²SCAN, the Raman strengths are rough, and in our test a gap of 1.2 eV gave ZnO the wrong strongest line. They grow fast as a gap narrows, so any error in the gap shows in them, and a laser of 2.33 eV that is near the real gap, or above it, gives other strengths, by resonance.", "Polar modes are given at their transverse frequencies, with only the Raman area that is scattered within about 15 cm⁻¹ of those. Their longitudinal and oblique waves scatter at other frequencies, up to 884 cm⁻¹, and are left out of the lines, the total and the shares.", "The remaining notes are on the crystal's structure and ground state.", "The crystal lies 58 meV per atom above another structure of this formula, one from the Materials Project in space group P31c."]}, "run_times": {"this_property": ["r²SCAN DFPT Γ-point phonons, permittivity and Born charges with their ground state (14 atoms, 5×5×5 k-mesh, further k-points of its own for the field's response): 24 s on 16 vCPUs (AMD EPYC).", "r²SCAN DFPT Raman tensors and χ⁽²⁾ with their ground state (14 atoms, 4×4×4 k-mesh, 5×5×5 k-mesh for the density and further k-points of its own for the field's response): 55 s on 16 vCPUs (Intel Xeon).", "Together these used 21 vCPU-minutes."]}}